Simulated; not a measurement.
{"formula": "InSb", "space_group": "F-43m", "property": "the optical frequencies, with the atoms that move in each", "method": {"name": "lattice dynamics at Γ, starting from the crystal as relaxed in LDA", "program": "our DFT code", "run_in": "LDA", "as_run": ["Our DFT code calculated the vibrations at Γ by perturbation theory in LDA, for the relaxed crystal."], "in_general": "The harmonic frequencies at the zone centre of the primitive cell are calculated in the ground state's own method and magnetic order, for a metal or an insulator. They leave out the longitudinal shift, anharmonicity and the rest of the zone, so they can't show that a crystal is stable. Against 15 or more crystals' measurements, r²SCAN's and HSE06's highest frequency was typically 2 or 3% off, more if soft. Our DFT code gives the force constants, or VASP the forces on displaced atoms, from which our own scripts take them. The scripts impose the crystal's symmetry and the acoustic sum rule, and find the modes."}, "notes": ["Our DFT code calculated the vibrations at Γ by perturbation theory in LDA, for the relaxed crystal."], "structure": {"cell": {"a": 6.45}, "sites": [["In", "4a", 0, 0, 0], ["Sb", "4c", 0.25, 0.25, 0.25]], "relaxed_in": "LDA", "starting_structure": "a measured one from the Crystallography Open Database"}, "values": {"lowest_optical_vibration_at_Γ_in_cm⁻¹": 178, "highest_vibration_at_Γ_without_the_longitudinal_shift_in_cm⁻¹": 178}, "notes_on_the_results": {"notes": ["Optical vibrations at Γ in cm⁻¹: 178 (×3). Its kinetic energy is 51% In and 49% Sb.", "Each element's frequency in cm⁻¹, if one of its atoms moved in every primitive cell, all in step, with the other atoms held, as a root mean square over sites and directions: In 128 and Sb 124. The root mean square of all the frequencies at Γ, with the three acoustic ones as zero, is 126 cm⁻¹."]}, "run_times": {"this_calculation": ["Our DFT code, LDA DFPT Γ-point phonons with their ground state (2 atoms, 15×15×15 k-mesh): 32 s on 4 vCPUs (Intel Xeon)."]}}